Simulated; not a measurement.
{"formula": "SrGe7P12", "space_group": "R-3", "property": "relaxed structure and formation energy", "method": {"name": "r²SCAN", "program": "dft", "known_error": "On compounds other than oxides and halides in our tests, it missed measured formation enthalpies by 0.06 eV per atom and volumes by 1.6% on average. Its competing phases and elements may have used any of our builds. Put on one zero, their energies agreed within 0.13 meV per atom in nine of ten, but about one magnetic run in fifty ended in another state."}, "notes": ["A learned potential took the relaxation's first steps, and DFT finished it. No distortion of lower symmetry was looked for, except any that an order of spins or orbitals brings, so the crystal may be unstable against one.", "The hull is built from a list of measured and predicted phases of these elements, in the same method. Most of those were relaxed by a learned potential and then loosely by DFT, which in a few left the potential's cell as it was.", "A label such as Ge1 counts that element's sites, in the structure's order.", "The formation energy is relative to fcc Sr (ferromagnetic in r²SCAN, unlike the real metal; the moments lower that metal by about 8 meV per Sr atom), diamond Ge and black P (measured enthalpies usually start from red P or else from white P, which lies higher).", "Our list of phases has no other structure of this formula, so none was compared.", "The gap in r²SCAN is typically 20 to 30% too narrow, by our tests."], "values": {"formation_energy_eV_per_atom": -0.183, "energy_above_hull_meV_per_atom": 0, "cohesive_energy_eV_per_atom": 3.66, "band_gap_eV": 1.24, "gap_is_direct": false, "least_direct_gap_eV": 1.36, "density_g_per_cm3": 3.74, "volume_Å3_per_atom": 21.48, "magnetic_order": "none", "dimensions_of_bonding": 3, "is_polar": false, "nearest_neighbours_Å": {"P–P": 2.2, "Ge–P": 2.3, "Sr–P": 3.47}, "neighbours": {"Sr": "12 P (6 at 3.47 and 6 at 3.73 Å) [distorted SrP₁₂ icosahedron]", "Ge1": "6 P at 2.56 Å [GeP₆ octahedron, angles 80 to 100°]", "Ge2": "3 P (1 at 2.30, 1 at 2.33 and 1 at 2.35 Å) and 1 Ge at 2.44 Å [GeP₃, with angles of 107, 111 and 115°]", "P1": "1 P at 2.20 Å, 2 Ge at 2.33 and 2.35 Å and 1 Sr at 3.73 Å", "P2": "1 P at 2.20 Å, 2 Ge at 2.30 and 2.56 Å and 1 Sr at 3.47 Å"}, "lowest_mixture_of_other_formulas": [{"formula": "GeP", "space_group": "C2/m", "share_of_atoms": 0.5, "formation_energy_eV_per_atom": -0.024, "structure_is_from": "the Materials Project"}, {"formula": "SrP7", "space_group": "P2_1/c", "share_of_atoms": 0.4, "formation_energy_eV_per_atom": -0.425, "structure_is_by_analogy": true}, {"formula": "Ge", "share_of_atoms": 0.1}], "energy_above_that_mixture_meV_per_atom": -1}, "structure": {"cell": {"a": 12.709, "c": 9.214}, "sites": [["Sr", "3a", 0, 0, 0], ["Ge", "3b", 0, 0, 0.5], ["Ge", "18f", 0.0302, 0.429, 0.0465], ["P", "18f", 0.0046, 0.5696, 0.7033], ["P", "18f", 0.0664, 0.8949, 0.6853]], "relaxed_in": "r²SCAN", "before_relaxation": {"source": "a guess, made by putting other elements into another crystal's structure, and relaxing or resizing it with learned potentials", "space_group": "R-3", "cell": {"a": 12.705, "c": 9.177}, "sites": [["Sr", "3a", 0, 0, 0], ["Ge", "3b", 0, 0, 0.5], ["Ge", "18f", 0.0308, 0.4298, 0.0479], ["P", "18f", 0.0033, 0.5686, 0.7015], ["P", "18f", 0.0653, 0.895, 0.6878]]}}, "notes_on_the_results": {"notes": ["Through its 12 P, Sr shares faces with 2 Ge, and corners with 18 Ge. Through its 6 P, Ge1 shares faces with 2 Sr, and corners with 6 Ge (Ge–P–Ge 98°). Through its 3 P, Ge2 shares corners with 3 Sr and 3 Ge (Ge–P–Ge 98 to 100°).", "The relaxed crystal is itself among the listed phases, one built by analogy with a form of BaGe₇P₁₂.", "No moments survive from a start with parallel spins.", "The band gap is indirect, from the zone-boundary point k = (0.5, 0, 0.5) to a point near k = (0.9, −0.38, 0.32). At their nearest, the two edges' k-points lie 0.25 Å⁻¹ apart. The least direct gap lies at a point near k = (0.41, −0.08, 0.4). Here k is in the reciprocal axes of the conventional cell."]}, "run_times": {"relaxation_and_ground_state": ["The learned potential PET-MAD, first guess at the structure, which DFT may not use (20 atoms): 10 s on 4 vCPUs (AMD EPYC).", "r²SCAN single point (20 atoms, 3×3×3 k-mesh, spin-polarised): 18 s on 4 vCPUs (AMD EPYC).", "r²SCAN single point (20 atoms, 100 k-points): 7 s on 16 vCPUs (AMD EPYC).", "r²SCAN relaxation (20 atoms, 3×3×3 k-mesh, 6 steps): 8 s on 16 vCPUs (AMD EPYC).", "r²SCAN single point with band energies, 3 runs (20 atoms, 3×3×3 k-mesh): from 12 s (bands at 48 k-points) to 14 s (bands at 57 k-points) on 16 vCPUs (AMD EPYC), summing to 39 s.", "Together these used 16 vCPU-minutes."]}}